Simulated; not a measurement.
{"formula": "KTlF3", "space_group": "P-1", "property": "spin–orbit splittings at the band edges", "method": {"name": "r²SCAN with spin–orbit coupling", "program": "dft", "known_error": "In our tests on 11 semiconductors with no atom heavier than tellurium, r²SCAN's split-off energies were typically 5% under the measured ones (in Carrier and Wei, arXiv:cond-mat/0403409), while its gaps are usually too narrow, and its spin splittings have had only one test against measurement (Sakano et al., arXiv:1205.3005)."}, "notes": ["The bands, and so the gap, were made self-consistent with spin–orbit coupling, with no atom moved.", "The crystal has an inversion, which with time reversal keeps every level twofold, so no band's spins are split.", "Coordinates of k are in the reciprocal axes of the conventional cell.", "The remaining notes are on the crystal's structure and ground state.", "The crystal's structure is within 0.1 Å of space group C2/m.", "The gap of a halide in r²SCAN is typically 25 to 35% too narrow, by our tests."], "caution": "The crystal's structure or ground state is in some doubt; see the notes after the results.", "values": {"r²SCAN_gap_without_the_coupling_eV": 2.99, "r²SCAN_gap_with_the_coupling_eV": 2.96, "valence_top_at": "zone-boundary point k = (0.5, 0, 0.5)", "conduction_bottom_at": "zone-boundary point k = (0, 0.5, 0)", "valence_spin_splitting_meV": 0, "valence_spin_splitting_coefficient_α_eV_Å": 0, "conduction_spin_splitting_meV": 0, "conduction_spin_splitting_coefficient_α_eV_Å": 0}, "structure": {"cell": {"a": 6.371, "b": 6.646, "c": 6.445, "alpha": 61.09, "beta": 59.76, "gamma": 60.46}, "sites": [["K", "2i", 0.2298, 0.2803, 0.246], ["Tl", "1a", 0, 0, 0], ["Tl", "1h", 0.5, 0.5, 0.5], ["F", "2i", 0.2026, 0.6394, 0.3447], ["F", "2i", 0.2043, 0.6373, 0.8143], ["F", "2i", 0.4209, 0.1566, 0.7092]], "relaxed_in": "r²SCAN", "starting_structure": "a calculated one from the Open Quantum Materials Database"}, "ground_state": {"method": "r²SCAN", "program": "dft", "energy_above_hull_meV_per_atom": 39, "magnetic_order": "none"}, "notes_on_the_results": {"notes": ["Without the coupling, neither edge is a threefold level that lies clear of the other bands, so no split-off energy is given.", "The remaining notes are on the crystal's structure and ground state.", "Another structure of this formula, one from Alexandria in space group C2/c, lies 8 meV per atom below the crystal."]}, "run_times": {"this_property": ["r²SCAN+SOC single point with band energies (10 atoms, 48 k-points, with a search for the band edges over many further k-points): 14 s on 16 vCPUs (Intel Xeon)."]}}